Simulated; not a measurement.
{"fragment": "SiHN(CH3)2", "formula": "SiC2H7N", "face": "NiSi(111)", "about": "Part of a network of reactions for the thermal atomic layer deposition of NiSi on itself. The slab was cut from the crystal at rev-vdW-DF2's lattice (a = 5.156, b = 3.364, c = 5.600 Å), and is 8.2 Å thick, with its lowest 57% of atoms held and Ni and Si outermost. In rev-vdW-DF2 it had the lowest surface energy, by only 1 to 3%, of 39 endings of 9 low-index faces that aren't polar, each in its smallest cell, at chemical potentials midway between those of the film's equilibria with its two neighbouring solids. In rev-vdW-DF2's tests of this slab with Cl, CO and an adatom, a finer k-mesh than the energies' moved an energy of adsorption by up to 0.01 eV (0.8%), a wider cell (where the site was the same) by 0.009 eV (0.7%), and more held layers by 0.03 eV (2.3%), where the percentages are of those energies' mean size.", "method": "Plane-wave PAW DFT. rev-vdW-DF2 made the structures and vibrations, from starts that learned potentials proposed, and r²SCAN+rVV10, optB88-vdW and RPBE are single points on those structures. optB88-vdW is close kin to rev-vdW-DF2, so their agreement shows little, and RPBE has no dispersion, so it binds large fragments too weakly. A star marks what is adsorbed. Each fragment is alone in its cell on a clean face, where a film that grows is crowded and rough. Energies are electronic, with no zero-point energy unless they say so. The slab is Ni42Si48, with its lowest 51 atoms held, in a cell of 1.16 nm² by 25 Å, with a dipole correction. Its k-mesh is 2×2 shifted for structures and 3×3 shifted for energies, which are extrapolated from a Gaussian smearing of 0.2 eV. Each energy had a search for lower electronic states. rev-vdW-DF2's also tested for a magnet, and the other methods have spin only where it found one. Free molecules and solids were relaxed in rev-vdW-DF2 too, in cells and meshes of their own, and each method has one cutoff for them and the slab. Atoms count as bonded within 1.22 times the sum of their covalent radii plus 0.1 Å, and hollows of different stacking aren't told apart. Wavenumbers are with the slab held still, so by the reduced mass the stretch of a bond to one of its atoms is too low, by up to about half where that atom is much the lighter.", "search": "The learned potential PET-MAD relaxed 112 starts, which were made by docking it at random sites. It then tried 64 changes to the lowest. Another learned potential relaxed 144 more starts. DFT relaxed 5 of the proposed structures.", "known_errors": ["Against 9 binding energies of H, O and small molecules on Ru, Rh and Ir, derived from measurements, the mean absolute error was 0.33 eV (29% of the mean size) in rev-vdW-DF2, 0.49 (43%) in r²SCAN+rVV10, 0.33 (29%) in optB88-vdW and 0.29 (25%) in RPBE. In rev-vdW-DF2, all of them were too strong. RPBE's error is mostly that of NH₃ and two alkanes, which it binds too weakly or not at all. In rev-vdW-DF2, 7 differences between them of over 0.2 eV (0.61 on average) were 25% off, and 100% had the right sign. So rev-vdW-DF2 missed our pass mark (0.2 eV and 25%, with differences under 50% off and 85% right in sign). Trends between faces are barely tested. No measured case had a halogen, a precursor or a large ligand, or was on Mo or a compound.", "A random 75 early fragments were searched again, about three times as hard and from another seed. In rev-vdW-DF2 that found a state over 0.1 eV lower (3% of a mean formation energy) in 6 of them, by at most 0.8 eV. The larger ones among them had had about 50 to 65 starts on PET-MAD, where later ones have 112."], "first_starts_that_became_something_else_on_PET-MAD": {"SiN(CH3)2* + H*": 5}, "formation_energy_eV": {"reaction": "2 CH4(g) + NH3(g) + SiH4(g) → SiHN(CH3)2* + 4 H2(g)", "rev-vdW-DF2": 0.02, "r²SCAN+rVV10": -0.02, "optB88-vdW": 0.1, "RPBE": 1.56, "range": "1.58 eV, 372% of their mean size (0.12 eV without RPBE)", "signs": "too near zero to tell"}, "in_rev-vdW-DF2": {"bonded": "N to 1 Si; Si to 1 Ni and 2 Si", "bonds_to_the_slab_Å": {"N5–Si(s)": [1.95], "Si10–Si(s)": [2.36, 2.48], "Si10–Ni(s)": [2.43]}, "own_bonds_Å": {"C1–N5": 1.49, "N5–C6": 1.49, "N5–Si10": 1.97, "Si10–H11": 1.51}, "bader_charge_e": -0.27, "bader_charges_e": {"C1": 0.27, "N5": -1.47, "C6": 0.27, "Si10": 1.14}, "work_function_eV": {"clean": 4.92, "with_it": 4.05}, "d_band_centre_of_the_bonded_atoms_when_clean_eV": -2.02, "largest_move_of_a_slab_atom_Å": 0.74, "poses_and_their_eV_above_it_on_the_structures_mesh": [["N to 1 Si; Si to 1 Ni and 2 Si", 0.0], ["N to 1 Si; Si to 2 Si", 0.02], ["N to 1 Si; Si to 2 Ni and 3 Si", 0.04], ["N to 1 Si; Si to 2 Si", 0.1]], "structure_Å": "C1 0.00 0.00 2.48; H2 1.03 -0.29 2.72; H3 0.03 0.94 1.91; H4 -0.58 0.16 3.40; N5 -0.65 -1.07 1.67; C6 -0.78 -2.26 2.58; H7 -1.30 -3.07 2.06; H8 -1.36 -1.96 3.47; H9 0.22 -2.60 2.88; Si10 -2.43 -0.47 1.06; H11 -2.92 -0.26 2.47; Si(s) 0.26 -1.46 0.00; Si(s) -2.04 1.43 -0.30; Si(s) -2.96 -2.53 -0.23; Ni(s) -4.46 -0.72 -0.25"}, "run_times": ["a search for a fragment's poses with the learned potential PET-MAD (101 atoms): 611 s on 16 vCPUs (AMD EPYC).", "relaxations with a learned potential, and not DFT (101 atoms): 27 s on one shared H100.", "rev-vdW-DF2 relaxation of a slab, 6 runs (90 to 101 atoms): 40 to 146 s each on 16 vCPUs (AMD EPYC).", "rev-vdW-DF2 single point on a slab, with a search for lower electronic states, 3 runs (90 to 101 atoms): 27 to 315 s each on 16 vCPUs (AMD EPYC).", "r²SCAN+rVV10 single point on a slab, with a search for lower electronic states, 2 runs (90 to 101 atoms): 126 to 200 s each on 16 vCPUs (AMD EPYC).", "optB88-vdW single point on a slab, with a search for lower electronic states, 2 runs (90 to 101 atoms): 44 to 74 s each on 16 vCPUs (AMD EPYC).", "RPBE single point on a slab, with a search for lower electronic states, 2 runs (90 to 101 atoms): 29 to 62 s each on 16 vCPUs (AMD EPYC).", "rev-vdW-DF2 force constants of an adsorbate by finite differences in the DFT code, 2 runs (101 atoms): 743 to 781 s each on 16 vCPUs (AMD EPYC)."]}